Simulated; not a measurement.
{"formula": "La3Ni2Ga4", "space_group": "C2/m", "property": "optical response and colour of a metal", "method": {"name": "r²SCAN", "program": "dft", "known_error": "In our tests on 21 metals, its reflectance near 633 nm missed the measured one by 4 percentage points in the median, but by 19 to 28 in copper, TiN and AuAl₂, and in an earlier test by 38 in VN."}, "notes": ["The spectrum is that of independent particles, without local fields or spin–orbit coupling. The free electrons' damping isn't calculated, but taken as 0.1 eV. The transitions between bands are smeared by 0.1 eV, and their lifetimes, which would smooth peaks and dips, are left out.", "A reflectance is a flat surface's at normal incidence, and the colour is that of its mirror reflection in daylight. They and ε are means over polarisations. The film is free-standing and has that mean ε, and the sunlight is AM1.5G. The sphere is far smaller than the wavelength, and a value for a range is a mean over photon energy.", "r²SCAN misplaces the f levels of La, so the transitions from or to them are unreliable.", "The lowest plasmon is taken as the first energy at which ε₁ rises through zero with an ε₂ under 2, or under 5 if that zero is sharp. The strongest peak of energy loss can lie far higher. Over 8 eV ε₁ often grazes zero, so the plasmon can be many eV wide, and another zero could have counted. Its energy hasn't been tested against measurement."], "caution": "The crystal's structure or ground state is in some doubt; see the notes after the results.", "structure": {"cell": {"a": 11.256, "b": 4.343, "c": 8.345, "beta": 106.06}, "sites": [["La", "2a", 0, 0, 0], ["La", "4i", 0.3908, 0, 0.3119], ["Ni", "4i", 0.3055, 0, 0.6386], ["Ga", "4i", 0.1204, 0, 0.4057], ["Ga", "4i", 0.2784, 0, 0.9194]], "relaxed_in": "r²SCAN", "starting_structure": "a calculated one from the Alexandria database"}, "values": {"unscreened_plasma_energy_of_free_electrons_eV": 2.6, "least_unscreened_plasma_energy_over_polarisations_eV": 2.02, "polarisation_of_plasmon_and_onset": "in the direction in which the crystal conducts best", "lowest_plasmon_eV": 12.81, "interband_onset_eV": null, "reflectance_percent": {"450 nm": 51, "550 nm": 53, "633 nm": 55, "650 nm": 55}, "permittivity_at_633_nm": {"ε1": -1.8, "ε2": 19}, "interband_ε2": {"0.5 eV": 67, "0.75 eV": 49, "1 eV": 42, "1.25 eV": 31, "1.5 eV": 23, "2 eV": 19, "3 eV": 11, "5 eV": 6.9}, "plasmonic_quality_−ε1/ε2_at_633_nm": 0.1, "colour_CIELAB": {"L*": 78, "a*": 0, "b*": 2, "C*": 2}, "sunlight_absorbed_by_an_opaque_piece_percent": 42, "daylight_through_a_10_nm_film_percent": 26, "width_of_hyperbolic_range_eV": 0.0, "absorption_of_a_small_sphere_in_water_um2_per_um3": {"400 to 700 nm": 18, "700 to 1350 nm": 5.4}, "mean_interband_ε2_from_800_to_2500_nm": 40}, "ground_state": {"method": "r²SCAN", "program": "dft", "energy_above_hull_meV_per_atom": 86, "magnetic_order": "none"}, "notes_on_the_results": {"notes": ["The free electrons' plasma energy is 2.60 eV (2.9 along b, 2.8 at 11° from a and 2.0 at 28° from c). The plasmon is given for light polarised in the direction in which the crystal conducts best. That polarisation's ε₁ first rises through zero at 0.56 eV, but with an ε₂ of 54 that is too damped to count as a plasmon. The lowest zero that is sharp, or has little loss, is the plasmon at 12.81 eV.", "For light polarised in the direction in which the crystal conducts best, the ε₂ of the transitions between bands is already over 1 at 0.3 eV, the lowest energy that is looked at, so no onset is given. A clear window, in which it stays under 1 just above the plasmon, is looked for only where the plasmon lies under 5 eV.", "At 633 nm, by axis, ε is −5.7 + 18i at 19° from c, −1.6 + 20i along b and 1.8 + 19i at 35° from a. Depending on the polarisation, the reflectance runs from 53 to 57%, a contrast of 3 points by the unrounded values.", "The absorption of a small sphere of it in water has no strong, clear peak between 0.5 and 5 eV, but rises to 75 μm² per μm³ by 5 eV. The sphere's plasmon needs ε₁ near −3.5 and a small ε₂.", "From 1.30 eV to 2.43 eV, ε₁ is negative for one polarisation and positive for another, and that is the widest of several such stretches. But to count as hyperbolic it has to be larger in size than ε₂ in both, and no such range is 0.05 eV wide. Within that stretch it comes nearest at 1.80 eV, where ε is −7.0 + 20i at 21° from c and 3.2 + 19i at 37° from a.", "The remaining notes are on the crystal's structure and ground state.", "Started from a learned potential's guess instead, DFT relaxes the crystal into another form, with space group C2/m and 21.70 Å³ per atom, which is 7 meV per atom lower.", "Another structure of this formula, one from Alexandria in space group C2/m too but with its atoms arranged differently, lies 21 meV per atom below the crystal."]}, "run_times": {"this_property": ["r²SCAN single point with independent-particle optics (9 atoms, 300 k-points, 150-point k-mesh for the optics, 163 bands, k·p interpolation between the k-points): 1.8 min on 4 vCPUs (Intel Xeon)."]}}